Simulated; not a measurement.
{"formula": "CrPSe4", "space_group": "P-1", "property": "orbital make-up of the electronic states", "method": {"name": "r²SCAN+rVV10, with Löwdin's projections of the states", "program": "our DFT code", "known_error": "In our tests on 61 crystals, our DFT code and VASP agreed within 0.05 eV on a centre and 1 point on a share nine times in ten, but another choice of orbitals often changes a share by 10 to 60% of itself, and typically moves a centre by 0.1 eV, or by 0.3 for an early metal's d and 0.7 for a metal's p."}, "notes": ["Our DFT code projects the states on free atoms' orbitals, made orthogonal by Löwdin's method, and our own script averages over energy, so counts and shares are approximate.", "A shell's centre is the mean energy of the middle 80% of its filled states, over all its element's atoms, and its marks are the means around their 10% and 90% points. Its count includes its share of the bonds, so a formally empty shell has one too.", "Energies are from the valence-band top, and states are counted down to −17 eV. A shell may have gaps between its marks, so its centre is a mean and needn't be a level. Weight in a distant band can pull a mark far out, and the centre too.", "The shares of the highest filled and the lowest empty state are means over any states that are degenerate with them. Those within 0.3 eV can differ, since a flatter band nearby can outweigh that state.", "The rest of the states lies in shells that aren't named, such as most elements' outer s, or in no orbital, as between the atoms. Most metals' empty p shells aren't projected on, so their neighbours' counts and shares take in part of that weight.", "These states are calculated without spin–orbit coupling, which would split Se 4p.", "The remaining notes are on the crystal's structure and ground state.", "Without a U, the gap in r²SCAN+rVV10 of a compound with moments on an open d shell can be several times too narrow.", "r²SCAN+rVV10 can choose the wrong magnetic order, or give one to a crystal that really has none."], "caution": "The crystal's structure or ground state is in some doubt; see the notes after the results.", "values": {"filled_shells": {"Cr 3d": {"electrons_per_atom": 4.7, "centre_eV": -2.05, "lower_mark_eV": -4.4, "upper_mark_eV": -0.9}, "P 3p": {"electrons_per_atom": 3.0, "centre_eV": null, "lower_mark_eV": null, "upper_mark_eV": -3.5}, "Se 4p": {"electrons_per_atom": 4.4, "centre_eV": -2.77, "lower_mark_eV": -6.0, "upper_mark_eV": -0.6}}, "shares_within_0.3_eV_of_the_valence_band_top_percent": {"Se 4p": 84, "Cr 3d": 12, "P 3p": 1, "the rest": 3}, "shares_within_0.3_eV_of_the_conduction_band_bottom_percent": {"Cr 3d": 46, "Se 4p": 41, "P 3p": 2, "the rest": 11}, "shares_of_the_highest_filled_state_percent": {"Se 4p": 82, "Cr 3d": 14, "P 3p": 1, "the rest": 3}, "shares_of_the_lowest_empty_state_percent": {"Se 4p": 42, "Cr 3d": 40, "P 3p": 2, "the rest": 16}}, "structure": {"cell": {"a": 6.192, "b": 6.89, "c": 7.175, "alpha": 86, "beta": 80.29, "gamma": 90.4}, "sites": [["Cr", "2i", 0.2252, 0.3818, 0.1207], ["P", "2i", 0.2956, 0.7202, 0.7795], ["Se", "2i", 0.0574, 0.7393, 0.5904], ["Se", "2i", 0.0705, 0.7279, 0.0613], ["Se", "2i", 0.4212, 0.0869, 0.2505], ["Se", "2i", 0.4576, 0.4286, 0.7814]], "relaxed_in": "r²SCAN+rVV10", "starting_structure": "a calculated one from the Alexandria database"}, "ground_state": {"method": "r²SCAN+rVV10", "program": "our DFT code", "energy_above_hull_meV_per_atom": 51, "magnetic_order": "antiferromagnetic", "kind_of_order_is_decided_in_this_method": false}, "notes_on_the_results": {"notes": ["Part of P 3p lies far down, among the s bands, which pull its lower mark down to −13.4 eV, and can pull its centre too, which comes out at −6.92 eV, so neither is given as a value.", "The remaining notes are on the crystal's structure and ground state.", "The crystal lies 51 meV per atom above another structure of this formula, one built by analogy in space group C2/m.", "The magnetic order is undecided, since the lowest states are too close to rank with confidence.", "The gap depends on the order: in r²SCAN+rVV10 and on the same k-points, another state, with a net moment of 3.0 μB per formula unit, has a gap that is 0.13 eV narrower."]}, "run_times": {"this_property": ["Our DFT code, r²SCAN+rVV10 single point with density of states (24 atoms, 45 k-points, 324-point k-mesh for the density of states, spin-polarised): 3.2 min on 16 vCPUs (AMD EPYC)."]}}